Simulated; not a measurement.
{"film": "amorphous In–Ga oxide (In:Ga = 2:1)", "defect": "one added H", "method": "Plane-wave PAW DFT in VASP 6.6.1, with the potentials In_d, Ga_d_GW, Zn, O and H, at 450 eV, in a periodic amorphous cell of about 72 metal atoms, made self-consistent at the one k-point (¼, ¼, ¼). Each run begins with a rough one in PBEsol, which in a charged cell gives a BRMIX warning, as it starts from neutral atoms. Every run is a single point at a structure that r²SCAN relaxed in our DFT code, in a cell that a learned potential had quenched. A defect's structure is a minimum from a search about one site. It needn't be the lowest there, nor its charge the stable one. The cell has one defect for about 100 O, and a uniform background cancels any charge. Its O are matched to the perfect film's by the least movement, which also names any vacant site, and a distance from the defect is from the nearest of that site and its H. r²SCAN and LAK are meta-GGAs, and HSE06 is a screened hybrid. A quadrupole coupling, as NMR sees it, is C_Q = eQV_zz/h, where V_zz is the largest principal value in size of the electric field gradient at the nucleus, with the atoms at rest and no spin. η is that tensor's asymmetry, from 0 to 1, and near 1 the sign of C_Q means little. Q is 2.85783 for ²H, −25.58 for ¹⁷O, 772 for ¹¹⁵In, 107 for ⁷¹Ga and 122 for ⁶⁷Zn, in mb (Pyykkö, Mol. Phys. 116, 1328, 2018), the last good to 8%. The cores are frozen, so their polarisation is left out. The atoms described are any H, any hydroxyl's O, the nearest metal to any H on metal and, where electrons are trapped, the nearby metal or pair of metals whose spheres gain most s electrons in r²SCAN. Beside an H, those must also match the metals that hold the electrons in our DFT code. If that leaves no O or no metal, the most changed one is added, which is that within 4 Å whose 1s level the defect moves most, up or down. In, Ga and Zn count as bonded to O within 2.65, 2.35 and 2.5 Å, and to H within 2.45, 2.2 and 2.25, and H to O within 1.3.", "film's_making": "The film is modelled by 8 cubic, periodic and stoichiometric cells of 180 atoms, with no surface and no hydrogen of their own. A learned potential cooled each from a melt, at 10 K/ps from 1,900 to 700 K, at no pressure. r²SCAN relaxed the cells to zero pressure, though a cube keeps a shear stress of about 1 GPa, and aged them: it put a vacancy (neutral, and +2) or a proton at each O, or a hydride beside each metal atom, relaxed, undid that and relaxed again, and kept any form that was over 0.04 eV lower with no O–O or metal–metal bond. A wider search can still find lower ones. A sputtered or ALD film isn't made so, and its structure may differ.", "known_errors": "Against PySCF's r²SCAN with all electrons in 11 small molecules, the gradients at In, Ga and Zn were on average 10 to 12% too small with the usual potentials, and 2 to 4% with semicore ones, which free the next s and p shells. With either they were about 4% too small at O, and 3% too large at H. In four cells of amorphous InGaZnO₄, semicore potentials raised In's by 10%, Ga's by 9% and Zn's by 4%. No value here is corrected for that. In five defects' cells with the usual potentials, a cutoff of 600 eV or four k-points moved an element's in r²SCAN by under 1% on average. No larger cell was tried, and no second code has repeated a film.", "lab_check": "Against seven measured couplings of Zn, Ga and O in crystalline oxides and hydroxides, r²SCAN's median miss was 20%, which misses our bar of 15%, LAK's 20% and HSE06's 18%. r²SCAN's were 20 to 26% too small at three Ga, 43% at the one Zn, and up to 17% too large at three O. With semicore potentials, which we tried afterwards, its median miss was 18%. We found none at In or H, or in a film.", "series": "Quadrupole couplings: added H atoms in amorphous In–Ga oxide (In:Ga = 2:1)", "cell": {"name": "cell 4, site 168", "atoms_with_no_defect": "In48 Ga24 O108", "side_Å": 13.19, "film's_density_g/cm³": 6.44}, "charge": "−1", "hydrogen_is": "H on metal", "atoms_within_4_Å_of_the_defect_or_described_below,_by_their_numbers_in_this_cell,_xyz_in_Å": "H 180: 0.00 0.00 0.00; Ga 69: 0.94 -1.08 -0.63; In 36: -1.68 0.38 1.19; O 151: -0.11 0.04 2.45; O 87: -2.27 -0.89 -0.29; O 158: -0.94 2.35 0.38; O 171: 2.39 -0.05 -1.24; O 168: -0.02 -1.40 -2.31; O 169: 2.03 -1.59 0.85; O 116: 0.19 1.77 -2.24; Ga 71: -1.52 -2.17 -1.38; O 145: -0.12 -2.99 -0.33; Ga 56: -1.32 2.41 -1.45; Ga 70: 0.59 3.29 0.76; In 38: 1.41 -1.39 2.87; In 20: 2.38 1.90 -1.93; In 23: 3.77 -0.19 0.26; O 97: -3.02 1.71 -1.57; O 153: 1.97 2.88 1.91", "about_this_form": ["This form came from a search for H on metal, which usually isn't the lowest at this charge: in r²SCAN a hydroxyl beside a metal–metal bond is often lower."], "nuclei": [{"nucleus": "²H of atom 180", "is": "an H on metal", "neighbours_(and_how_many_O_each_metal_has)": "Ga at 1.56 Å (4 O), In at 2.09 Å (5 O); nearest O at 2.45 and 2.45 Å", "C_Q_MHz": {"r²SCAN": 0.095, "LAK": 0.099, "HSE06": 0.096}, "η": {"r²SCAN": 0.08, "LAK": 0.08, "HSE06": 0.09}}, {"nucleus": "¹⁷O of atom 145", "is": "the most changed O within 4 Å", "neighbours_(and_how_many_O_each_metal_has)": "Ga at 1.93 Å (5 O), In at 2.08 Å (5 O), Ga at 2.21 Å (4 O), In at 2.40 Å (6 O)", "from_the_defect_Å": 3.01, "in_the_perfect_film": "Ga at 1.94 Å (5 O), Ga at 2.07 Å (5 O), In at 2.08 Å (5 O), In at 2.36 Å (6 O)", "moved_from_there_Å": 0.06, "in_the_perfect_film_in_r²SCAN": {"C_Q_MHz": 2.67, "η": 0.92}, "C_Q_MHz": {"r²SCAN": -2.56, "LAK": -2.4, "HSE06": -2.71}, "η": {"r²SCAN": 0.92, "LAK": 0.92, "HSE06": 0.9}}, {"nucleus": "⁷¹Ga of atom 69", "is": "the nearest metal to an H on metal", "neighbours": "O at 1.88, 1.91, 1.96 and 2.21 Å; H at 1.56 Å; nearest metal Ga at 2.79 Å", "from_the_defect_Å": 1.56, "in_the_perfect_film": "O at 1.87, 1.88, 1.91, 2.03 and 2.07 Å; nearest metal Ga at 2.90 Å", "moved_from_there_Å": 0.77, "in_the_perfect_film_in_r²SCAN": {"C_Q_MHz": 29.7, "η": 0.42}, "C_Q_MHz": {"r²SCAN": 12.5, "LAK": 12.6, "HSE06": 12.9}, "η": {"r²SCAN": 0.69, "LAK": 0.68, "HSE06": 0.69}}], "other_atoms_within_4_Å": {"columns": "the atom (and its neighbours), its distance from the defect in Å, C_Q in MHz in the perfect film in r²SCAN, the same here in r²SCAN, LAK and HSE06, and η here in r²SCAN", "rows": ["In 36 (5 O and 1 H, was 5 O) 2.09 -203 -224 -223 -237 0.86", "O 151 (In2Ga) 2.45 4.84 4.94 4.54 5.20 0.40", "O 87 (In2Ga) 2.45 5.51 5.49 5.10 5.73 0.67", "O 158 (InGa2) 2.56 4.93 4.59 4.31 4.80 0.80", "O 171 (In2Ga) 2.69 5.04 4.59 4.23 4.85 0.14", "O 168 (InGa2) 2.70 4.38 3.96 3.73 4.12 0.47", "O 169 (In3Ga) 2.72 -2.58 1.87 1.74 1.96 0.93", "O 116 (In2Ga) 2.86 5.27 5.31 4.94 5.52 0.86", "Ga 71 (5 O) 2.98 12.8 11.2 11.3 11.5 0.61", "Ga 56 (4 O) 3.11 -17.9 -16.6 -16.7 -17.4 0.49", "Ga 70 (4 O) 3.43 23.0 23.5 23.7 24.5 0.55", "In 38 (5 O) 3.48 201 -199 196 -211 0.99", "In 20 (6 O) 3.61 -164 -180 -179 -187 0.57", "In 23 (5 O) 3.79 -339 -328 -323 -347 0.91", "O 97 (In2Ga) 3.81 6.08 6.14 5.70 6.39 0.81", "O 153 (InGa2) 3.98 4.78 4.77 4.49 4.87 0.80"]}, "run_times": ["r²SCAN ground state, with core levels and field gradients, in VASP, 2 runs (180 to 181 atoms): 835 to 1,107 s each on 16 vCPUs (AMD EPYC).", "LAK ground state, with core levels and field gradients, in VASP (181 atoms): 937 s on 16 vCPUs (Intel Xeon).", "HSE06 ground state, with core levels and field gradients, in VASP (181 atoms): 2,726 s on 16 vCPUs (Intel Xeon)."]}